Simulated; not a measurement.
{"formula": "Pt2B", "space_group": "P6_3/mmc", "property": "surface energy and work function", "of": {"face": "(0 0 0 1)", "termination": "Pt, with B at 1.38 Å beneath it as cut"}, "method": {"name": "r²SCAN on a slab", "program": "dft", "known_error": "In our r²SCAN tests, work functions were 0.2 eV too low on average and up to 0.7 (37 faces of 16 crystals), and five elements' mean surface energies within 21% of measurement; compounds' are untested."}, "notes": ["The surface stress is rough: in our test on one face of a metal, it went from 0.8 to 1.9 N/m with the mesh and the thickness.", "The cut breaks 40.5 Pt–Pt (2.94 Å) bonds per nm², for the two new faces together.", "The slab is bare and stoichiometric. A learned potential (PET-OMat) chose its cut and starting positions, from which r²SCAN relaxed it. A reconstruction may have been missed, and no other thickness was tried.", "The values leave out spin–orbit coupling.", "The remaining notes are on the crystal's structure and ground state.", "A real form can lie above another if it is made at high pressure or temperature. DFT can also misrank two forms, as r²SCAN puts rutile above anatase, and hcp Co above bcc."], "caution": "The crystal's structure or ground state is in some doubt; see the notes after the results.", "values": {"surface_energy_J_per_m2": 1.6, "work_function_eV": 5.33, "tensile_surface_stress_averaged_over_directions_N_per_m": 4.2, "outer_atoms_move_out_from_slab_middle_A": {"Pt": 0.03}}, "structure": {"cell": {"a": 2.926, "c": 10.345}, "sites": [["Pt", "4f", "1/3", "2/3", 0.6162], ["B", "2c", "1/3", "2/3", 0.25]], "relaxed_in": "r²SCAN", "starting_structure": "a calculated one from the Materials Project", "slab": {"atoms": 12, "thickness_A": 20.7, "surface_cell": {"a": 2.93, "b": 2.93, "gamma": 120.0}}}, "ground_state": {"method": "r²SCAN", "program": "dft", "energy_above_hull_meV_per_atom": 91, "magnetic_order": "none"}, "notes_on_the_results": {"notes": ["The remaining notes are on the crystal's structure and ground state.", "The crystal lies 91 meV per atom above another structure of this formula, one built by analogy with a form of Pd₂B, in space group Pnnm."]}, "run_times": {"this_property": ["The learned potential PET-OMat, first guess at the structure, which DFT may not use (6 atoms): 11 s on 4 vCPUs (AMD EPYC).", "The learned potential PET-OMat, screening and relaxations of candidate slabs, 3 runs (at most 112 atoms): from 17 s (1 face) to 3.4 min (13 faces) on 16 vCPUs, summing to 4.2 min.", "r²SCAN relaxation in a fixed cell, 3 runs (cell with vacuum): from 23 s (12 atoms, 169 k-points, 4 steps) to 10 min (60 atoms, 28 k-points, 5 steps) on 16 vCPUs, summing to 17 min.", "r²SCAN single point, 3 runs: from 36 s (30 atoms, 114 k-points, cell with vacuum) to 6.6 min (60 atoms, 60 k-points, cell with vacuum) on 16 vCPUs (AMD EPYC), summing to 8.0 min.", "r²SCAN single point, 3 runs: from 6 s (6 atoms, 2,527 k-points) to 41 s (6 atoms, 2,964 k-points) on 4 vCPUs (AMD EPYC), summing to 56 s.", "Together these used 7.9 vCPU-hours.", "These runs were for 3 cuts of its faces together."]}}